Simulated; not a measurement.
{"material": "amorphous SiO₂/largely crystalline HfO₂ with an oxide layer of 75% Gd and 25% Ca", "family": "dipole layers between amorphous silica and largely crystalline hafnia", "design": {"dopant": "Gd", "codopant": "Ca", "share": 25}, "added_cations_1e14_per_cm2": {"Ca": 1.81, "Gd": 5.44}, "method": "Learned potentials made this structure. NEP89 quenched the two films, and PET-MAD relaxed them, and then, with every mass set to 25 u, melted the middle of the stack at 5000 K, held it at 3200 K for 4.5 ps, cooled it to 1400 K in 9 ps and then to 100 K, and relaxed it. r²SCAN in VASP at 420 eV (PAW, Γ point, dipole correction) then relaxed it for up to 12 steps, towards 0.12 eV/Å. Atoms tagged 0 stayed where the potentials put them, and those tagged 2 moved as one body. A threshold shift is the vacuum step of a blank, which is the same stack with a layer of HfO₂, less this stack's. The learned potential is poor for open 4f shells, so it melted Y in place of Gd, and only the DFT relaxation tells the two apart. There Gd is trivalent, with its 4f electrons held in the core, so their levels are left out of the gap. Our DFT code has no PAW file of Eu, Gd or Yb with 4f in the core, so VASP calculated these cells. The undoped ones are our DFT code's.", "check_against_measurements": "This method missed its check: for six elements, differences between mean shifts were 0.32 V off, where 0.25 was allowed and predicting no change gives 0.44. That supports a large change's direction, and not its size. The other quantities are unchecked. No measured shift was compared for Ca. Measured with Gd alone, in other stacks: about −0.35 V from a cap of unknown dose, though +0.11 V without the gate's silicon overlayer (Caraveo-Frescas et al., Applied Physics Letters, 2012).", "limits": "There is no silicon channel, gate metal or fixed charge, and the layer was put at the interface by hand. The potentials have no explicit long-range electrostatics. PET-MAD's energies favour large dipoles more than r²SCAN's do, so it probably exaggerates differences between layers. The slab's free faces can set its gap. The melt's height is fixed by an assumed volume for each oxide, which the added thickness mostly repeats.", "note": "This is one small glass. Its step scatters from glass to glass by 0.6 to 1.2 V, depending on the layer, so only the mean of many is a prediction. A state's shares are of its weight inside VASP's PAW spheres, and another division would give other shares.", "zero_of_the_shifts": "The blank only adds HfO₂ to HfO₂, which should shift nothing, yet its vacuum step lies 0.26 ± 0.05 V from that of the stack with no layer, for an unknown cause. So the zero of these shifts is unsure by about that much, and those from the blank were mostly more negative than the measured ones.", "threshold_shift_of_all_cells_V": {"mean": -0.67, "standard_error": 0.079, "cells": 127, "mean_from_the_stack_with_no_layer": -0.409}, "r2SCAN": {"vacuum_step_hafnia_less_silica_eV": -0.135, "slab_gap_eV": 4.069, "highest_filled_state_shares": {"O": 0.92, "Si": 0.0, "Hf": 0.06, "Gd": 0.02, "Ca": 0.0}, "lowest_empty_state_shares": {"O": 0.51, "Si": 0.44, "Hf": 0.01, "Gd": 0.03, "Ca": 0.02}, "threshold_shift_V": -1.483, "largest_force_left_eV_per_angstrom": 0.096, "dopants": {"Ca": {"effective_coordination_number": 5.31, "oxygen_bond_angstrom": 2.373, "share_of_its_oxygens_on_Si": 1.0, "share_of_its_oxygens_on_Hf": 0.25}, "Gd": {"effective_coordination_number": 5.54, "oxygen_bond_angstrom": 2.298, "share_of_its_oxygens_on_Si": 0.47, "share_of_its_oxygens_on_Hf": 0.67}}, "Si_O_Si_bridges": 39, "oxygens_on_one_Si": 18, "O_O_bonds": 0}, "structure_from_the_learned_potentials": {"cell_angstrom": [10.5, 10.5, 29.0], "elements": "O O O O O O Si Si O Si Si O Si Si O O O Si O O O O O Si O Si O O O O O O Si O O Si Si Si O Si O O O O Si O O O Si O O Si Si Si O Si O O O Si O Si O O O Si O O O Si O O O Hf O Hf O O Hf O O O O O Hf Hf O O O O O O Hf O Hf O O O O Hf O O O O O O Hf Hf Hf Hf O O Hf O O O Hf Hf O O O Hf O O O Hf Hf Hf O Hf O O O Hf Hf O O Hf O O O O O Hf O Gd Gd Gd O Gd Ca O O O O O O O O Gd O Ca Gd", "tags": "0100101101011100000011111000011001011101100101010000111000100011111111112112211222121222121121121111222111121211222221222121222221211211121121111111111111111111111", "positions_angstrom": [[6.141, 8.973, 7.409], [0.049, 6.544, 12.232], [9.391, 1.949, 9.169], [10.166, 5.298, 6.363], [1.874, 2.499, 13.661], [6.963, 2.756, 8.521], [8.332, 3.206, 9.286], [0.366, 1.814, 13.541], [1.742, 6.793, 5.591], [4.458, 8.58, 10.529], [8.683, 5.002, 6.969], [8.776, 0.633, 11.227], [8.577, 2.185, 12.008], [2.671, 5.994, 15.001], [5.403, 3.307, 6.563], [3.148, 7.397, 7.767], [1.824, 9.548, 8.092], [3.17, 6.574, 6.363], [3.683, 3.306, 8.541], [4.172, 9.455, 9.158], [5.924, 8.636, 11.241], [0.528, 0.332, 13.014], [6.668, 6.239, 10.59], [3.264, 3.681, 10.102], [4.174, 6.978, 10.253], [0.199, 6.823, 6.113], [8.494, 9.266, 6.685], [4.538, 7.1, 5.634], [6.724, 8.22, 5.113], [3.033, 2.44, 11.137], [0.515, 9.451, 16.157], [7.877, 6.436, 6.747], [0.592, 8.653, 8.679], [2.036, 4.684, 10.161], [10.077, 9.801, 9.162], [9.015, 0.457, 9.599], [9.367, 6.953, 13.198], [3.423, 9.555, 13.222], [7.638, 0.006, 8.923], [6.692, 7.274, 11.885], [3.362, 8.848, 11.733], [3.407, 5.007, 6.614], [8.854, 4.558, 8.542], [1.009, 7.963, 10.072], [5.357, 8.448, 6.052], [8.231, 7.746, 12.226], [4.016, 9.436, 6.394], [3.538, 0.648, 12.929], [8.147, 7.855, 5.903], [7.968, 3.675, 6.283], [6.979, 1.038, 6.576], [7.304, 10.127, 7.396], [3.201, 2.256, 12.75], [5.257, 5.732, 10.006], [4.977, 8.19, 18.152], [4.506, 4.257, 7.53], [0.11, 7.644, 7.515], [5.345, 5.358, 8.443], [2.131, 8.975, 14.0], [3.329, 9.028, 7.842], [9.567, 7.525, 5.135], [6.842, 2.643, 6.911], [8.017, 3.234, 10.876], [7.662, 2.096, 13.316], [4.79, 9.339, 14.075], [5.385, 1.507, 16.778], [4.591, 4.467, 10.751], [10.203, 1.898, 15.047], [5.95, 6.54, 13.09], [0.89, 8.443, 14.974], [5.337, 2.779, 17.799], [8.651, 5.963, 14.177], [10.362, 3.528, 23.885], [3.19, 9.184, 18.606], [8.351, 2.682, 17.729], [10.36, 10.219, 22.359], [5.111, 9.1, 22.072], [6.834, 5.228, 20.253], [5.057, 6.635, 19.755], [5.11, 6.378, 21.873], [5.111, 3.849, 22.063], [6.858, 3.529, 23.882], [4.509, 3.0, 13.334], [8.61, 9.104, 22.067], [5.137, 1.388, 19.784], [6.86, 4.967, 22.353], [10.363, 6.335, 23.825], [10.358, 1.085, 23.836], [6.866, 2.543, 19.913], [1.609, 9.099, 22.068], [9.678, 4.374, 16.252], [3.549, 2.562, 19.628], [1.61, 7.626, 23.456], [3.559, 10.483, 20.15], [4.866, 8.46, 15.948], [8.611, 3.854, 22.07], [8.642, 10.419, 18.17], [3.355, 5.276, 20.137], [10.032, 2.717, 12.464], [7.03, 9.113, 18.313], [5.118, 1.128, 21.875], [8.61, 6.381, 21.87], [3.357, 8.775, 23.887], [10.251, 10.493, 20.178], [1.572, 0.066, 18.259], [4.033, 1.493, 15.921], [6.827, 4.064, 18.552], [1.61, 2.38, 23.461], [8.691, 6.637, 19.805], [5.11, 7.628, 23.459], [6.943, 4.432, 15.79], [5.268, 5.366, 18.188], [10.362, 4.965, 22.353], [3.361, 6.332, 23.828], [1.615, 6.376, 21.87], [10.359, 8.776, 23.883], [3.36, 10.213, 22.358], [1.593, 6.563, 19.771], [6.86, 6.335, 23.827], [6.861, 8.777, 23.885], [8.611, 1.133, 21.875], [10.401, 9.214, 18.497], [1.612, 3.847, 22.066], [8.82, 7.865, 17.999], [3.362, 3.526, 23.884], [3.361, 4.965, 22.354], [8.61, 7.631, 23.455], [5.112, 2.381, 23.458], [3.363, 1.084, 23.828], [8.576, 1.301, 19.678], [1.606, 1.126, 21.878], [6.911, 7.73, 19.777], [3.349, 7.749, 20.059], [6.861, 10.219, 22.36], [8.407, 2.899, 15.714], [10.325, 5.252, 20.171], [8.482, 5.284, 18.279], [8.611, 2.381, 23.462], [6.85, 10.442, 20.148], [1.586, 8.009, 18.292], [6.865, 1.086, 23.836], [10.34, 7.82, 20.037], [4.124, 6.768, 15.403], [10.358, 4.035, 18.175], [2.882, 5.795, 13.404], [1.981, 6.383, 11.382], [3.314, 4.12, 17.994], [8.286, 6.274, 16.233], [6.826, 8.332, 16.358], [1.571, 1.617, 19.753], [10.318, 9.235, 11.791], [10.035, 8.242, 14.046], [3.067, 4.621, 15.758], [3.338, 9.528, 16.579], [6.696, 1.518, 15.824], [1.422, 2.704, 17.653], [5.511, 0.288, 17.909], [1.386, 6.927, 15.404], [1.434, 5.302, 18.194], [5.151, 4.902, 14.282], [10.102, 2.636, 19.667], [5.742, 1.081, 13.836], [1.824, 0.941, 16.259]]}, "structure_after_r2SCAN": {"cell_angstrom": [10.5, 10.5, 29.0], "elements": "O O O O O O Si Si O Si Si O Si Si O O O Si O O O O O Si O Si O O O O O O Si O O Si Si Si O Si O O O O Si O O O Si O O Si Si Si O Si O O O Si O Si O O O Si O O O Si O O O Hf O Hf O O Hf O O O O O Hf Hf O O O O O O Hf O Hf O O O O Hf O O O O O O Hf Hf Hf Hf O O Hf O O O Hf Hf O O O Hf O O O Hf Hf Hf O Hf O O O Hf Hf O O Hf O O O O O Hf O Gd Gd Gd O Gd Ca O O O O O O O O Gd O Ca Gd", "tags": "0100101101011100000011111000011001011101100101010000111000100011111111112112211222121222121121121111222111121211222221222121222221211211121121111111111111111111111", "positions_angstrom": [[6.141, 8.973, 7.409], [-0.023, 6.433, 12.016], [9.391, 1.949, 9.169], [10.166, 5.298, 6.363], [1.941, 2.37, 13.587], [6.963, 2.756, 8.521], [8.336, 3.208, 9.288], [0.442, 1.696, 13.408], [1.742, 6.793, 5.591], [4.451, 8.544, 10.503], [8.683, 5.002, 6.969], [8.747, 0.637, 11.219], [8.63, 2.19, 11.977], [2.7, 5.766, 14.834], [5.403, 3.307, 6.563], [3.148, 7.397, 7.767], [1.824, 9.548, 8.092], [3.17, 6.574, 6.363], [3.683, 3.306, 8.541], [4.172, 9.455, 9.158], [5.92, 8.625, 11.204], [0.632, 0.247, 12.801], [6.676, 6.212, 10.555], [3.247, 3.622, 10.092], [4.194, 6.957, 10.179], [0.199, 6.823, 6.113], [8.494, 9.266, 6.685], [4.538, 7.1, 5.634], [6.724, 8.22, 5.113], [3.062, 2.342, 11.071], [0.436, 9.151, 16.076], [7.877, 6.436, 6.747], [0.592, 8.653, 8.679], [1.982, 4.571, 10.092], [10.077, 9.801, 9.162], [9.018, 0.454, 9.604], [9.331, 6.78, 13.042], [3.393, 9.413, 13.172], [7.638, 0.006, 8.923], [6.676, 7.252, 11.85], [3.325, 8.722, 11.681], [3.407, 5.007, 6.614], [8.854, 4.558, 8.542], [1.019, 7.956, 10.044], [5.357, 8.448, 6.052], [8.213, 7.714, 12.171], [4.016, 9.436, 6.394], [3.557, 0.488, 12.817], [8.147, 7.855, 5.903], [7.968, 3.675, 6.283], [6.979, 1.038, 6.576], [7.304, 10.127, 7.396], [3.256, 2.099, 12.674], [5.256, 5.705, 10.004], [4.968, 7.908, 17.978], [4.506, 4.257, 7.53], [0.11, 7.644, 7.515], [5.345, 5.358, 8.443], [2.082, 8.849, 13.937], [3.329, 9.028, 7.842], [9.567, 7.525, 5.135], [6.842, 2.643, 6.911], [8.028, 3.249, 10.876], [7.739, 2.101, 13.303], [4.772, 9.167, 13.987], [5.4, 1.221, 16.566], [4.549, 4.461, 10.75], [10.218, 1.661, 14.876], [5.923, 6.504, 13.028], [0.882, 8.185, 14.889], [5.378, 2.506, 17.554], [8.597, 5.72, 13.925], [10.342, 3.173, 23.662], [3.148, 8.848, 18.434], [8.345, 2.406, 17.5], [10.341, 9.863, 22.136], [5.091, 8.745, 21.849], [6.824, 4.877, 20.05], [5.052, 6.316, 19.552], [5.09, 6.023, 21.65], [5.092, 3.493, 21.84], [6.839, 3.174, 23.659], [4.613, 2.789, 13.197], [8.591, 8.748, 21.843], [5.144, 1.029, 19.583], [6.841, 4.612, 22.13], [10.343, 5.979, 23.601], [10.339, 0.73, 23.613], [6.854, 2.185, 19.689], [1.59, 8.743, 21.844], [9.678, 4.109, 16.031], [3.588, 2.204, 19.364], [1.59, 7.271, 23.233], [3.562, 10.139, 19.948], [4.877, 8.228, 15.825], [8.592, 3.498, 21.847], [8.625, 10.108, 17.992], [3.334, 4.93, 19.91], [10.118, 2.66, 12.368], [7.033, 8.797, 18.146], [5.098, 0.772, 21.652], [8.591, 6.026, 21.647], [3.338, 8.419, 23.664], [10.224, 10.168, 19.985], [1.558, -0.262, 18.098], [4.022, 1.217, 15.742], [6.834, 3.743, 18.353], [1.591, 2.024, 23.238], [8.683, 6.305, 19.616], [5.09, 7.272, 23.236], [6.967, 4.186, 15.611], [5.301, 5.083, 17.981], [10.343, 4.61, 22.13], [3.341, 5.977, 23.605], [1.595, 6.02, 21.647], [10.339, 8.42, 23.66], [3.341, 9.857, 22.135], [1.569, 6.225, 19.566], [6.84, 5.98, 23.604], [6.841, 8.421, 23.662], [8.592, 0.778, 21.652], [10.382, 8.897, 18.327], [1.593, 3.491, 21.843], [8.804, 7.564, 17.841], [3.342, 3.171, 23.66], [3.342, 4.609, 22.13], [8.59, 7.276, 23.232], [5.092, 2.026, 23.234], [3.343, 0.729, 23.605], [8.561, 0.974, 19.493], [1.587, 0.771, 21.655], [6.898, 7.376, 19.574], [3.328, 7.394, 19.848], [6.841, 9.864, 22.137], [8.396, 2.647, 15.495], [10.308, 4.915, 19.964], [8.478, 4.972, 18.085], [8.591, 2.025, 23.239], [6.828, 10.085, 19.939], [1.551, 7.682, 18.112], [6.845, 0.731, 23.612], [10.325, 7.482, 19.848], [4.126, 6.565, 15.23], [10.324, 3.72, 17.955], [2.863, 5.616, 13.234], [1.979, 6.302, 11.297], [3.323, 3.821, 17.782], [8.306, 6.026, 16.05], [6.831, 8.05, 16.184], [1.559, 1.33, 19.559], [10.304, 9.103, 11.73], [10.036, 8.001, 13.952], [3.128, 4.382, 15.538], [3.304, 9.231, 16.428], [6.702, 1.24, 15.6], [1.382, 2.408, 17.44], [5.544, -0.014, 17.678], [1.409, 6.68, 15.26], [1.389, 4.994, 17.98], [5.238, 4.704, 14.152], [10.047, 2.318, 19.434], [5.834, 0.838, 13.607], [1.81, 0.637, 16.08]]}, "run_times": ["melt and quench of 2 cells with the learned potential PET-MAD, 64 runs (163 atoms): 2,271 to 5,568 s each on 4 vCPUs (AMD EPYC, Intel Xeon).", "r²SCAN relaxation in VASP, 127 runs (163 atoms): 936 to 10,244 s each on 16 vCPUs (AMD EPYC, Intel Xeon).", "HSE06 single point in VASP, 4 runs (163 atoms): 1,462 to 2,427 s each on 16 vCPUs (AMD EPYC, Intel Xeon)."]}